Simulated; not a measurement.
{"formula": "Sr2MgGeN", "space_group": "P4/mmm", "property": "orbital make-up of the electronic states", "method": {"name": "r²SCAN, with Löwdin's projections of the states", "program": "our DFT code", "known_error": "In our tests on 61 crystals, our DFT code and VASP agreed within 0.05 eV on a centre and 1 point on a share nine times in ten, but another choice of orbitals often changes a share by 10 to 60% of itself, and typically moves a centre by 0.1 eV, or by 0.3 for an early metal's d and 0.7 for a metal's p."}, "notes": ["Our DFT code projects the states on free atoms' orbitals, made orthogonal by Löwdin's method, and our own script averages over energy, so counts and shares are approximate.", "A shell's centre is the mean energy of the middle 80% of its filled states, over all its element's atoms, and its marks are the means around their 10% and 90% points. Its count includes its share of the bonds, so a formally empty shell has one too.", "What a shell has below the lowest energy that is counted, as in the 2s bands of N, O and F, is left out, so its count can be short.", "Energies are from the Fermi level, and states are counted down to −12 eV, or −17 for Ge 4s. A shell may have gaps between its marks, so its centre is a mean and needn't be a level. Weight in a distant band can pull a mark far out, and the centre too.", "Densities of states are of both spins, and are converged to about 5%, except beside narrow peaks and in dips. Those at the Fermi level are averaged over about 0.1 eV, so beside a steep edge they take in its tail.", "The rest of the states lies in shells that aren't named, such as most elements' outer s, or in no orbital, as between the atoms. Most metals' empty p shells aren't projected on, so their neighbours' counts and shares take in part of that weight.", "The empty d shell of Sr is projected on for the shares, and not for the counts.", "The d shell of Sr is wide enough to take in part of the neighbours' states, so its weight at the Fermi level can be too high."], "values": {"filled_shells": {"Ge 4s": {"electrons_per_atom": 1.8, "centre_eV": -7.25, "lower_mark_eV": -7.6, "upper_mark_eV": -6.3}, "Ge 4p": {"electrons_per_atom": 3.9, "centre_eV": -0.8, "lower_mark_eV": -2.1, "upper_mark_eV": -0.2}, "N 2p": {"electrons_per_atom": 4.9, "centre_eV": -1.89, "lower_mark_eV": -3.3, "upper_mark_eV": -0.7}}, "states_at_the_fermi_level_per_eV_per_atom": 0.31, "mean_states_per_eV_per_atom_in_ranges_from_the_fermi_level": {"−1.5 to 0 eV": 0.79, "−0.3 to 0 eV": 0.66, "0 to 0.3 eV": 0.2, "0 to 1.5 eV": 0.14}, "shares_at_the_fermi_level_percent": {"Ge 4p": 59, "Sr 4d": 22, "N 2p": 14, "Ge 4s": 1, "the rest": 5}, "states_at_the_fermi_level_per_eV_per_atom_of_its_element": {"Sr 4d": 0.17, "Ge 4s": 0.009, "Ge 4p": 0.92, "N 2p": 0.21}}, "structure": {"cell": {"a": 5.364, "c": 4.052}, "sites": [["Sr", "2e", 0, 0.5, 0.5], ["Mg", "1a", 0, 0, 0], ["Ge", "1c", 0.5, 0.5, 0], ["N", "1b", 0, 0, 0.5]], "relaxed_in": "r²SCAN", "starting_structure": "a calculated one from the Alexandria database"}, "ground_state": {"method": "r²SCAN", "program": "our DFT code", "energy_above_hull_meV_per_atom": 132, "magnetic_order": "none"}, "notes_on_the_results": {"notes": ["Within 1.5 eV of the Fermi level the density of states, per eV and atom and averaged over about 0.1 eV, is highest (1.01) at −0.55 eV. It stays above half of that from −1.53 to −0.12 eV, which reaches beyond those 1.5 eV. Within 1.5 eV of the Fermi level it is lowest (0.066) at +1.45 eV."]}, "run_times": {"this_property": ["Our DFT code, r²SCAN single point with density of states, 2 runs (5 atoms, 441 k-points, 2,304-point k-mesh for the density of states): 17 to 26 s each on 4 vCPUs.", "Of these, the runs added for the analysis of the shells (methods run: r²SCAN) used 1.7 vCPU-minutes.", "Of these, the runs added for the analysis of the Fermi level (methods run: r²SCAN) used 68 vCPU-seconds.", "A calculation may also rest on runs that weren't added for it."]}}